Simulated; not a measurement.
{"formula": "Dy(OH)2Cl", "space_group": "P2_1/m", "property": "phonon spectrum", "method": {"name": "harmonic phonons by finite displacements in r²SCAN+rVV10", "program": "Our DFT code for the forces and phonopy 4.13 for the interpolation, with our own scripts for the force constants and sums", "known_error": "In our tests of r²SCAN on insulators without moments, the highest optical frequency at Γ, without any longitudinal shift, was typically 1.3% from the measured one (91 crystals) and the entropy at 298 K 1.2% (62), with nine in ten within about 6 and 4%, but one soft polar mode was 30% too low."}, "notes": ["The force constants are from frozen waves at 10 distinct wavevectors, on a superlattice that is at least 13 Å across.", "The LO–TO splitting is from Born charges and ε∞ found by perturbation theory in our DFT code with r²SCAN.", "The optical frequencies at Γ are without the shift of the longitudinal modes.", "The sums over the modes are given whether or not the crystal survives to each temperature, and leave out anharmonicity and thermal expansion.", "The sums also lack the part of the 4f electrons that are held in the core.", "An instability between the calculated wavevectors could be missed, as could a weak one to a uniform strain.", "The Debye temperature is that of a Debye spectrum with the same mean frequency, and can lie far from the usual one, which rests on the sound waves.", "The dispersion's lines are in the reciprocal axes of the conventional cell, and run from Γ up to the wave that doubles the primitive cell. A point with * is interpolated, which is least sure for the lowest branches, and can make a real mode imaginary. At ζ = 0 the longitudinal modes have their shift for that direction.", "Wavevectors q are in the reciprocal axes of the conventional cell.", "Our tests of these vibrations against measurement had no crystal with a partly filled 4f shell in the core.", "The remaining notes are on the crystal's structure and ground state.", "Dy is calculated as trivalent, with its 4f electrons held in the core, so their moment and levels are left out. Its PAW file is pslibrary's, regenerated with an added f projector that was set by agreement with VASP.", "The gap in r²SCAN+rVV10 is usually too narrow, but the 4f levels that are left out, above all Pr's and Tb's, can really lie inside a wide gap, and make the real one narrower still."], "values": {"has_imaginary_modes": false, "highest_frequency_cm-1": 3729, "optical_frequencies_at_gamma_cm-1": [101, 104, 111, 143, 157, 159, 166, 182, 200, 287, 294, 309, 324, 341, 354, 369, 391, 399, 419, 444, 473, 570, 598, 724, 738, 739, 749, 789, 820, 3696, 3696, 3710, 3714], "highest_longitudinal_frequency_at_gamma_cm-1": 3729, "frequencies_at_zone_boundary_cm-1": {"q = (0, 0, 1/2)": [28, 52, 75, 88, 102, 118, 142, 155, 155, 169, 201, 226, 285, 294, 307, 327, 340, 359, 369, 389, 418, 419, 445, 486, 576, 593, 724, 735, 743, 753, 804, 819, 3696, 3696, 3717, 3727], "q = (1/2, 0, 0)": [36, 58, 79, 88, 119, 130, 140, 148, 152, 163, 186, 198, 292, 300, 302, 349, 351, 361, 374, 383, 414, 420, 463, 466, 582, 586, 738, 744, 745, 794, 799, 806, 3696, 3698, 3710, 3713], "q = (1/2, 0, 1/2)": [55, 81, 87, 88, 111, 130, 135, 146, 150, 151, 180, 205, 295, 299, 301, 348, 350, 356, 373, 391, 416, 416, 461, 461, 577, 593, 736, 742, 746, 785, 801, 804, 3696, 3697, 3718, 3718], "q = (1/2, 1/2, 1/2)": [69, 69, 112, 112, 130, 130, 175, 175, 177, 177, 197, 197, 287, 287, 309, 309, 349, 349, 391, 391, 399, 399, 465, 465, 644, 644, 659, 659, 789, 789, 858, 858, 3694, 3694, 3708, 3708], "q = (0, 1/2, 0)": [70, 70, 122, 122, 136, 136, 176, 176, 178, 178, 193, 193, 274, 274, 331, 331, 340, 340, 381, 381, 433, 433, 444, 444, 641, 641, 675, 675, 796, 796, 839, 839, 3694, 3694, 3707, 3707], "q = (0, 1/2, 1/2)": [78, 78, 122, 122, 135, 135, 169, 169, 177, 177, 192, 192, 271, 271, 333, 333, 346, 346, 377, 377, 431, 431, 444, 444, 638, 638, 671, 671, 801, 801, 839, 839, 3693, 3693, 3708, 3708], "q = (1/2, 1/2, 0)": [82, 82, 112, 112, 123, 123, 177, 177, 180, 180, 193, 193, 287, 287, 307, 307, 351, 351, 390, 390, 398, 398, 466, 466, 643, 643, 665, 665, 789, 789, 855, 855, 3694, 3694, 3707, 3707]}, "dispersion_cm-1": {"(ζ, 0, 0)": {"ζ = 0": [0, 0, 0, 104, 111, 130, 143, 157, 159, 166, 183, 200, 287, 309, 324, 327, 341, 369, 391, 391, 410, 419, 444, 473, 570, 598, 724, 739, 749, 785, 805, 820, 3696, 3699, 3710, 3714], "ζ = 1/4*": [21, 46, 51, 102, 105, 126, 144, 156, 157, 163, 184, 200, 288, 304, 311, 342, 346, 369, 372, 388, 414, 421, 453, 471, 574, 594, 731, 740, 749, 787, 803, 815, 3696, 3699, 3710, 3713], "ζ = 1/2": [36, 58, 79, 88, 119, 130, 140, 148, 152, 163, 186, 198, 292, 300, 302, 349, 351, 361, 374, 383, 414, 420, 463, 466, 582, 586, 738, 744, 745, 794, 799, 806, 3696, 3698, 3710, 3713]}, "(0, ζ, 0)": {"ζ = 0": [0, 0, 0, 101, 104, 111, 157, 159, 166, 175, 182, 200, 295, 309, 322, 341, 350, 354, 369, 391, 399, 419, 444, 473, 598, 699, 724, 738, 740, 749, 789, 820, 3696, 3696, 3710, 3714], "ζ = 1/4*": [53, 72, 91, 108, 117, 148, 148, 157, 179, 180, 188, 189, 290, 298, 312, 329, 340, 352, 381, 391, 416, 416, 442, 464, 615, 680, 680, 698, 775, 792, 819, 820, 3694, 3695, 3708, 3710], "ζ = 1/2": [70, 70, 122, 122, 136, 136, 176, 176, 178, 178, 193, 193, 274, 274, 331, 331, 340, 340, 381, 381, 433, 433, 444, 444, 641, 641, 675, 675, 796, 796, 839, 839, 3694, 3694, 3707, 3707]}, "(0, 0, ζ)": {"ζ = 0": [0, 0, 0, 104, 107, 111, 143, 157, 159, 166, 200, 243, 287, 295, 309, 324, 341, 355, 369, 391, 417, 419, 444, 488, 570, 598, 724, 738, 739, 749, 803, 820, 3696, 3696, 3714, 3729], "ζ = 1/4*": [18, 35, 53, 94, 108, 114, 142, 156, 157, 167, 200, 236, 286, 294, 308, 325, 340, 357, 369, 390, 418, 419, 445, 487, 572, 596, 724, 737, 741, 751, 803, 819, 3696, 3696, 3715, 3728], "ζ = 1/2": [28, 52, 75, 88, 102, 118, 142, 155, 155, 169, 201, 226, 285, 294, 307, 327, 340, 359, 369, 389, 418, 419, 445, 486, 576, 593, 724, 735, 743, 753, 804, 819, 3696, 3696, 3717, 3727]}}, "density_of_states": {"bin_width_cm-1": 200, "percent_of_modes": [33, 23, 12, 15, 6, 0, 0, 0, 0, 0, 0, 0, 0, 0, 0, 0, 0, 0, 11]}, "mean_frequency_cm-1": 742, "mean_frequency_by_element_cm-1": {"Dy": 131, "O": 437, "H": 1640, "Cl": 168}, "debye_temperature_of_the_mean_frequency_K": 1424, "widest_gap_cm-1": 2834, "branch_groups": [{"branches": 12, "range_cm-1": [0, 243], "kinetic_energy_percent": {"Cl": 48, "Dy": 46}}, {"branches": 12, "range_cm-1": [271, 488], "kinetic_energy_percent": {"O": 88}}, {"branches": 8, "range_cm-1": [570, 859], "kinetic_energy_percent": {"H": 93}}, {"branches": 2, "range_cm-1": [3693, 3699], "kinetic_energy_percent": {"H": 94}}, {"branches": 2, "range_cm-1": [3707, 3729], "kinetic_energy_percent": {"H": 94}}], "zero_point_energy_meV_per_atom": 138.0, "vibrational_free_energy_meV_per_atom": {"50 K": 138, "100 K": 136, "200 K": 127, "298 K": 112, "600 K": 33, "1000 K": -120}, "vibrational_entropy_J_per_K_mol_atoms": {"50 K": 1.5, "100 K": 5.0, "200 K": 12.1, "298 K": 18.1, "600 K": 31.2, "1000 K": 42.0}, "isochoric_heat_capacity_J_per_K_mol_atoms": {"50 K": 3.1, "100 K": 7.4, "200 K": 13.3, "298 K": 16.6, "600 K": 20.4, "1000 K": 21.8}, "isochoric_specific_heat_at_298_K_J_per_g_K": 0.429, "mean_on_site_force_constant_N_per_m": {"Dy": 228, "O": 388, "H": 276, "Cl": 66}, "rms_displacement_along_one_axis_at_298_K_Å": {"Dy": 0.082, "O": 0.09, "H": 0.163, "Cl": 0.108}, "rms_displacement_along_one_axis_at_0_K_Å": {"Dy": 0.033, "O": 0.057, "H": 0.139, "Cl": 0.057}, "rms_displacement_by_axis_at_298_K_Å": {"Dy": {"a": 0.079, "b": 0.066, "c": 0.09}, "O": {"a": 0.088, "b": 0.089, "c": 0.091}, "H": {"a": 0.169, "b": 0.186, "c": 0.131}, "Cl": {"a": 0.12, "b": 0.098, "c": 0.097}}}, "structure": {"cell": {"a": 6.092, "b": 3.624, "c": 6.592, "beta": 108.52}, "sites": [["Dy", "2e", 0.2074, 0.25, 0.3814], ["O", "2e", 0.0564, 0.25, 0.6623], ["O", "2e", 0.603, 0.25, 0.4116], ["H", "2e", 0.1633, 0.25, 0.8067], ["H", "2e", 0.6213, 0.25, 0.2711], ["Cl", "2e", 0.7361, 0.25, 0.9328]], "relaxed_in": "r²SCAN+rVV10", "starting_structure": "a measured one from the Crystallography Open Database"}, "ground_state": {"method": "r²SCAN+rVV10", "program": "our DFT code", "energy_above_hull_meV_per_atom": 0, "magnetic_order_without_4f_moments": "none"}, "notes_on_the_results": {"notes": ["The zone's boundary is listed only where a wave doubles the cell. The softest mode there has 82% of its kinetic energy on Dy and 14% on O, and moves the atoms mostly along a."]}, "run_times": {"this_property": ["Our DFT code, r²SCAN+rVV10 single point, 25 runs (12 atoms, 96 k-points): 12 to 18 s each on 4 vCPUs (AMD EPYC), summing to 6.9 min.", "Our DFT code, r²SCAN+rVV10 single point, 108 runs: from 7 s (24 atoms, 48 k-points) to 28 s (48 atoms, 24 k-points) on 16 vCPUs (AMD EPYC), summing to 21 min.", "Our DFT code, r²SCAN DFPT permittivity and Born charges with their ground state (12 atoms, 72 k-points, 288-point k-mesh for the field's response in a reduced basis, 768-point k-mesh for the sum of the electric susceptibility): 60 s on 16 vCPUs (AMD EPYC).", "phonopy, phonon spectrum and thermal properties from given force constants (12 atoms): 3 s on 4 vCPUs (AMD EPYC).", "phonopy, phonon density of states from given force constants (12 atoms): 2 s on 4 vCPUs (AMD EPYC).", "phonopy, phonon dispersion from given force constants (12 atoms): 2 s on 4 vCPUs (AMD EPYC).", "Together these used 6.3 vCPU-hours."]}}